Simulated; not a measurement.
{"series": "The ions of alkylamines, in the gas", "what_changes": "the number and sort of alkyl groups", "about": "These values are gathered from the members' own records, and the series may have further members that aren't given here. A pair of members is compared in the methods that have both. The methods disagree on it if two put it in opposite orders, each by more than any stated margin, and it's otherwise too close to tell if one is within that margin. Signs are counted likewise. A percentage is null where the mean size is within the margin. Agreement between methods doesn't show that they're right.", "quantities": [{"quantity": "the vertical ionisation energy, in eV", "methods_and_checks": ["Single points in PySCF, in a triple-zeta basis with diffuse functions (quadruple zeta for CCSD(T)), on ωB97X-D3(BJ) structures, with a shared spin–orbit shift and, unless the value is vertical, zero-point energy. A member may never have been made. The check that follows covers only the members that are marked as within it. On 58 measured vertical ionisation energies of main-group molecules (all closed-shell, and mostly halides, hydrides and organics), ωB97M-V is off by a mean of 0.14 eV (1.3%), which passes the limit of 3% that was set beforehand, as do its trends."], "members": [{"member": "NH3 (ammonia)", "note": "It's within the check.", "ωB97M-V": 10.88, "PBE0-D3(BJ)": 10.77, "r²SCAN-D4": 10.7, "B2GP-PLYP-D3(BJ)": 10.81, "CCSD(T)": 10.89}, {"member": "MeNH2 (methylamine)", "note": "It's within the check.", "ωB97M-V": 9.67, "PBE0-D3(BJ)": 9.53, "r²SCAN-D4": 9.43, "B2GP-PLYP-D3(BJ)": 9.65, "CCSD(T)": 9.74}, {"member": "HNMe2 (dimethylamine)", "note": "It's within the check.", "ωB97M-V": 8.93, "PBE0-D3(BJ)": 8.78, "r²SCAN-D4": 8.68, "B2GP-PLYP-D3(BJ)": 8.92, "CCSD(T)": 9.01}, {"member": "NMe3 (trimethylamine)", "note": "It's within the check.", "ωB97M-V": 8.45, "PBE0-D3(BJ)": 8.29, "r²SCAN-D4": 8.19, "B2GP-PLYP-D3(BJ)": 8.43, "CCSD(T)": 8.52}, {"member": "EtNH2 (ethylamine)", "note": "It's within the check.", "ωB97M-V": 9.49, "PBE0-D3(BJ)": 9.32, "r²SCAN-D4": 9.22, "B2GP-PLYP-D3(BJ)": 9.46, "CCSD(T)": 9.55}, {"member": "HNEtMe (ethylmethylamine)", "note": "It's within the check.", "ωB97M-V": 8.8, "PBE0-D3(BJ)": 8.63, "r²SCAN-D4": 8.54, "B2GP-PLYP-D3(BJ)": 8.79, "CCSD(T)": 8.88}, {"member": "NEtMe2 (ethyldimethylamine)", "note": "It's within the check.", "ωB97M-V": 8.35, "PBE0-D3(BJ)": 8.18, "r²SCAN-D4": 8.09, "B2GP-PLYP-D3(BJ)": 8.33, "CCSD(T)": 8.43}, {"member": "HNEt2 (diethylamine)", "note": "It's within the check.", "ωB97M-V": 8.69, "PBE0-D3(BJ)": 8.52, "r²SCAN-D4": 8.43, "B2GP-PLYP-D3(BJ)": 8.69, "CCSD(T)": 8.78}, {"member": "NEt3 (triethylamine)", "note": "It's within the check.", "ωB97M-V": 7.98, "PBE0-D3(BJ)": 7.79, "r²SCAN-D4": 7.7, "B2GP-PLYP-D3(BJ)": 7.95, "CCSD(T)": 8.05}, {"member": "pyrrolidine", "note": "It's within the check.", "ωB97M-V": 8.93, "PBE0-D3(BJ)": 8.77, "r²SCAN-D4": 8.69, "B2GP-PLYP-D3(BJ)": 8.91, "CCSD(T)": 9.0}, {"member": "HNiPr2 (diisopropylamine)", "note": "It's within the check.", "ωB97M-V": 8.43, "PBE0-D3(BJ)": 8.23, "r²SCAN-D4": 8.15, "B2GP-PLYP-D3(BJ)": 8.41, "CCSD(T)": 8.51}], "agreement": {"margin": 0.05, "all methods": {"on_each_member's_sign": {"agree": 11, "disagree": 0}, "on_each_pair's_order": {"agree": 52, "disagree": 0, "too_close_to_tell": 3}}, "PBE0-D3(BJ) against ωB97M-V": {"on_each_member's_sign": {"agree": 11, "disagree": 0}, "on_each_pair's_order": {"agree": 52, "disagree": 0, "too_close_to_tell": 3}, "mean_difference": -0.163, "mean_absolute_difference_as_percent_of_the_mean_size": 1.8, "mean_absolute_difference_in_changes_between_members_as_percent_of_their_mean_size": 3.1}, "r²SCAN-D4 against ωB97M-V": {"on_each_member's_sign": {"agree": 11, "disagree": 0}, "on_each_pair's_order": {"agree": 53, "disagree": 0, "too_close_to_tell": 2}, "mean_difference": -0.253, "mean_absolute_difference_as_percent_of_the_mean_size": 2.8, "mean_absolute_difference_in_changes_between_members_as_percent_of_their_mean_size": 3.2}, "B2GP-PLYP-D3(BJ) against ωB97M-V": {"on_each_member's_sign": {"agree": 11, "disagree": 0}, "on_each_pair's_order": {"agree": 53, "disagree": 0, "too_close_to_tell": 2}, "mean_difference": -0.0227, "mean_absolute_difference_as_percent_of_the_mean_size": 0.3, "mean_absolute_difference_in_changes_between_members_as_percent_of_their_mean_size": 2.0}, "CCSD(T) against ωB97M-V": {"on_each_member's_sign": {"agree": 11, "disagree": 0}, "on_each_pair's_order": {"agree": 53, "disagree": 0, "too_close_to_tell": 2}, "mean_difference": 0.0691, "mean_absolute_difference_as_percent_of_the_mean_size": 0.8, "mean_absolute_difference_in_changes_between_members_as_percent_of_their_mean_size": 2.2}}}, {"quantity": "the adiabatic ionisation energy, in eV", "methods_and_checks": ["Single points in PySCF, in a triple-zeta basis with diffuse functions (quadruple zeta for CCSD(T)), on ωB97X-D3(BJ) structures, with a shared spin–orbit shift and, unless the value is vertical, zero-point energy. A member may never have been made. Each ion has the lowest form that any start reached. Other isomers weren't searched for, and may lie lower. The check that follows covers only the members that are marked as within it. On 34 measured adiabatic ionisation energies of main-group molecules (mostly small hydrides, halides and alkyls, and none of Ga, In, Sn or Zn), ωB97M-V is off by a mean of 0.16 eV (1.6%), which passes the limit of 3% that was set beforehand, as do its trends."], "members": [{"member": "NH3 (ammonia)", "note": "It's within the check.", "ωB97M-V": 10.12, "PBE0-D3(BJ)": 10.02, "r²SCAN-D4": 9.93, "B2GP-PLYP-D3(BJ)": 10.05, "CCSD(T)": 10.14}, {"member": "MeNH2 (methylamine)", "note": "It's within the check.", "ωB97M-V": 8.92, "PBE0-D3(BJ)": 8.78, "r²SCAN-D4": 8.69, "B2GP-PLYP-D3(BJ)": 8.9, "CCSD(T)": 9.01}, {"member": "HNMe2 (dimethylamine)", "note": "It's within the check.", "ωB97M-V": 8.19, "PBE0-D3(BJ)": 8.04, "r²SCAN-D4": 7.94, "B2GP-PLYP-D3(BJ)": 8.17, "CCSD(T)": 8.29}, {"member": "NMe3 (trimethylamine)", "note": "It's within the check.", "ωB97M-V": 7.72, "PBE0-D3(BJ)": 7.56, "r²SCAN-D4": 7.46, "B2GP-PLYP-D3(BJ)": 7.7, "CCSD(T)": 7.82}, {"member": "EtNH2 (ethylamine)", "note": "It's within the check.", "ωB97M-V": 8.72, "PBE0-D3(BJ)": 8.58, "r²SCAN-D4": 8.48, "B2GP-PLYP-D3(BJ)": 8.73, "CCSD(T)": 8.84}, {"member": "HNEtMe (ethylmethylamine)", "note": "It's within the check.", "ωB97M-V": 8.05, "PBE0-D3(BJ)": 7.89, "r²SCAN-D4": 7.8, "B2GP-PLYP-D3(BJ)": 8.04, "CCSD(T)": 8.16}, {"member": "NEtMe2 (ethyldimethylamine)", "note": "It's within the check.", "ωB97M-V": 7.6, "PBE0-D3(BJ)": 7.43, "r²SCAN-D4": 7.33, "B2GP-PLYP-D3(BJ)": 7.57, "CCSD(T)": 7.69}, {"member": "HNEt2 (diethylamine)", "note": "It's within the check.", "ωB97M-V": 7.95, "PBE0-D3(BJ)": 7.77, "r²SCAN-D4": 7.69, "B2GP-PLYP-D3(BJ)": 7.94, "CCSD(T)": 8.06}, {"member": "NEt3 (triethylamine)", "note": "It's within the check.", "ωB97M-V": 7.34, "PBE0-D3(BJ)": 7.16, "r²SCAN-D4": 7.07, "B2GP-PLYP-D3(BJ)": 7.3, "CCSD(T)": 7.41}, {"member": "pyrrolidine", "note": "It's within the check.", "ωB97M-V": 7.86, "PBE0-D3(BJ)": 7.69, "r²SCAN-D4": 7.6, "B2GP-PLYP-D3(BJ)": 7.85, "CCSD(T)": 7.98}, {"member": "HNiPr2 (diisopropylamine)", "note": "It's within the check.", "ωB97M-V": 7.74, "PBE0-D3(BJ)": 7.54, "r²SCAN-D4": 7.45, "B2GP-PLYP-D3(BJ)": 7.7, "CCSD(T)": 7.82}], "agreement": {"margin": 0.05, "all methods": {"on_each_member's_sign": {"agree": 11, "disagree": 0}, "on_each_pair's_order": {"agree": 54, "disagree": 0, "too_close_to_tell": 1}}, "PBE0-D3(BJ) against ωB97M-V": {"on_each_member's_sign": {"agree": 11, "disagree": 0}, "on_each_pair's_order": {"agree": 54, "disagree": 0, "too_close_to_tell": 1}, "mean_difference": -0.159, "mean_absolute_difference_as_percent_of_the_mean_size": 1.9, "mean_absolute_difference_in_changes_between_members_as_percent_of_their_mean_size": 3.6}, "r²SCAN-D4 against ωB97M-V": {"on_each_member's_sign": {"agree": 11, "disagree": 0}, "on_each_pair's_order": {"agree": 54, "disagree": 0, "too_close_to_tell": 1}, "mean_difference": -0.252, "mean_absolute_difference_as_percent_of_the_mean_size": 3.1, "mean_absolute_difference_in_changes_between_members_as_percent_of_their_mean_size": 3.4}, "B2GP-PLYP-D3(BJ) against ωB97M-V": {"on_each_member's_sign": {"agree": 11, "disagree": 0}, "on_each_pair's_order": {"agree": 54, "disagree": 0, "too_close_to_tell": 1}, "mean_difference": -0.0236, "mean_absolute_difference_as_percent_of_the_mean_size": 0.3, "mean_absolute_difference_in_changes_between_members_as_percent_of_their_mean_size": 2.8}, "CCSD(T) against ωB97M-V": {"on_each_member's_sign": {"agree": 11, "disagree": 0}, "on_each_pair's_order": {"agree": 54, "disagree": 0, "too_close_to_tell": 1}, "mean_difference": 0.0918, "mean_absolute_difference_as_percent_of_the_mean_size": 1.1, "mean_absolute_difference_in_changes_between_members_as_percent_of_their_mean_size": 3.6}}}, {"quantity": "the peak of the total cross section for ionisation by electrons, in Å²", "methods_and_checks": ["The binary-encounter-Bethe (BEB) model, on PySCF's Hartree–Fock orbitals with its threshold moved to DFT's ionisation energy, or on G₀W₀'s levels from ωB97X-D3(BJ). Both have core potentials beyond Ne. On 13 measured peak cross sections of main-group molecules (etchants, CO2 and halides of Si, Ga, Ge and Sn), BEB on Hartree–Fock's levels is off by a mean of 1.54 Å² (20.6%), and it misses the limits that were set beforehand (20% in values, 50% in their differences, and 85% of those with the right sign). On those 13, BEB on G₀W₀'s levels is off by 22.7%, and misses the limits too. On 7 more (alcohols, oxides of nitrogen and C2H2), which are too few to judge, the two are off by 12.5% and 20.6%, or 16.1% and 19.5% with a rough value for SiMe4."], "members": [{"member": "NH3 (ammonia)", "BEB on Hartree–Fock's levels": 3.08, "BEB on G₀W₀'s levels": 3.2}, {"member": "MeNH2 (methylamine)", "BEB on Hartree–Fock's levels": 5.69, "BEB on G₀W₀'s levels": 6.03}, {"member": "HNMe2 (dimethylamine)", "BEB on Hartree–Fock's levels": 8.25, "BEB on G₀W₀'s levels": 8.86}, {"member": "NMe3 (trimethylamine)", "BEB on Hartree–Fock's levels": 10.8, "BEB on G₀W₀'s levels": 11.7}, {"member": "EtNH2 (ethylamine)", "BEB on Hartree–Fock's levels": 8.16, "BEB on G₀W₀'s levels": 8.79}, {"member": "HNEtMe (ethylmethylamine)", "BEB on Hartree–Fock's levels": 10.8, "BEB on G₀W₀'s levels": 11.7}, {"member": "NEtMe2 (ethyldimethylamine)", "BEB on Hartree–Fock's levels": 13.3, "BEB on G₀W₀'s levels": 14.6}, {"member": "HNEt2 (diethylamine)", "BEB on Hartree–Fock's levels": 13.4, "BEB on G₀W₀'s levels": 14.6}, {"member": "NEt3 (triethylamine)", "BEB on Hartree–Fock's levels": 18.5, "BEB on G₀W₀'s levels": 20.5}, {"member": "pyrrolidine", "BEB on Hartree–Fock's levels": 12.4, "BEB on G₀W₀'s levels": 13.7}, {"member": "HNiPr2 (diisopropylamine)", "BEB on Hartree–Fock's levels": 18.4, "BEB on G₀W₀'s levels": 20.4}], "agreement": {"BEB on G₀W₀'s levels against BEB on Hartree–Fock's levels": {"on_each_member's_sign": {"agree": 11, "disagree": 0}, "on_each_pair's_order": {"agree": 53, "disagree": 0, "too_close_to_tell": 2}, "mean_difference": 1.03, "mean_absolute_difference_as_percent_of_the_mean_size": 9.2, "mean_absolute_difference_in_changes_between_members_as_percent_of_their_mean_size": 12.7}}}, {"quantity": "the mean static electronic polarisability, in Å³", "methods_and_checks": ["ωB97M-V without its VV10 term, in PySCF, with all electrons in x2c-TZVPPall and diffuse functions. The polarisability is the electronic part alone, from the dipole in small static fields. The check that follows covers only the members that are marked as within it. On 16 measured polarisabilities (of hydrides, halides, three metallocenes and OsO4), ωB97M-V is off by a mean of 0.31 Å³ (3.6%), which passes the limit of 6% that was set beforehand, as do its trends."], "members": [{"member": "NH3 (ammonia)", "note": "It's within the check.", "ωB97M-V": 2.07}, {"member": "MeNH2 (methylamine)", "note": "It's within the check.", "ωB97M-V": 3.82}, {"member": "HNMe2 (dimethylamine)", "note": "It's within the check.", "ωB97M-V": 5.69}, {"member": "NMe3 (trimethylamine)", "note": "It's within the check.", "ωB97M-V": 7.69}, {"member": "EtNH2 (ethylamine)", "note": "It's within the check.", "ωB97M-V": 5.68}, {"member": "HNEtMe (ethylmethylamine)", "note": "It's within the check.", "ωB97M-V": 7.63}, {"member": "NEtMe2 (ethyldimethylamine)", "note": "It's within the check.", "ωB97M-V": 9.51}, {"member": "HNEt2 (diethylamine)", "note": "It's within the check.", "ωB97M-V": 9.52}, {"member": "NEt3 (triethylamine)", "note": "It's within the check.", "ωB97M-V": 12.9}, {"member": "pyrrolidine", "note": "It's within the check.", "ωB97M-V": 8.48}, {"member": "HNiPr2 (diisopropylamine)", "note": "It's within the check.", "ωB97M-V": 13.0}]}]}